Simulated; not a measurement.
{"formula": "Sr7Ge3", "space_group": "P6_3mc", "property": "Bader charges", "method": {"name": "r²SCAN, with Bader's analysis of the density", "program": "our DFT code", "known_error": "In our tests on over 100 crystals, our DFT code's and VASP's mean charges of an element differed by 0.01 e in the median, and by about 0.3 e at most, in perchlorates, where our DFT code's match a calculation with all the electrons."}, "notes": ["Sites are numbered by element in the order of the structure's list, and are given only where an element's atoms differ by 0.05 e or more.", "A Bader charge is not an oxidation state: in a salt it's usually smaller, and in an alloy it also counts how the atoms share the space.", "Our own script averages the atoms' charges, and gives any maximum of the density on a bond between two like atoms of a non-metal or metalloid to those atoms."], "caution": "The crystal's structure or ground state is in some doubt; see the notes after the results.", "structure": {"cell": {"a": 11.089, "c": 7.206}, "sites": [["Sr", "2b", "1/3", "2/3", 0], ["Sr", "6c", 0.1308, 0.8692, 0.2493], ["Sr", "6c", 0.4603, 0.5397, 0.5694], ["Ge", "6c", 0.1838, 0.8162, 0.823]], "relaxed_in": "r²SCAN", "starting_structure": "a calculated one from the Open Quantum Materials Database"}, "values": {"mean_charges_e": {"Sr": 1.18, "Ge": -2.54}, "charges_of_unlike_sites_e": {"Sr1": 1.17, "Sr2": 1.27, "Sr3": 1.09}, "mean_basin_volumes_Å3": {"Sr": 27.4, "Ge": 58.9}, "electrons_outside_the_atoms_per_formula_unit": 0.63}, "ground_state": {"method": "r²SCAN", "program": "our DFT code", "energy_above_hull_meV_per_atom": 61, "magnetic_order": "none"}, "notes_on_the_results": {"notes": ["The density has maxima away from the nuclei, whose 0.63 electrons per formula unit belong to no atom.", "The basins leave out 4% of the cell, where the density is under 0.001 electrons per bohr³ or belongs to no atom.", "The remaining notes are on the crystal's structure and ground state.", "In r²SCAN, a gap as narrow as this crystal's is often half the real one, or less."]}, "run_times": {"this_property": ["Our DFT code, r²SCAN single point with Bader charges (20 atoms, 80 k-points): 79 s on 4 vCPUs (Intel Xeon)."]}}